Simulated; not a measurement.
{"formula": "SrLa2YRu", "space_group": "P4/mmm", "property": "optical response and colour of a metal", "method": {"name": "r²SCAN", "program": "dft", "known_error": "In our tests on 21 metals, its reflectance near 633 nm missed the measured one by 4 percentage points in the median, but by 19 to 28 in copper, TiN and AuAl₂, and in an earlier test by 38 in VN."}, "notes": ["The spectrum is that of independent particles, without local fields or spin–orbit coupling. The free electrons' damping isn't calculated, but taken as 0.1 eV. The transitions between bands are smeared by 0.1 eV, and their lifetimes, which would smooth peaks and dips, are left out.", "A reflectance is a flat surface's at normal incidence, and the colour is that of its mirror reflection in daylight. They and ε are means over polarisations. The film is free-standing and has that mean ε, and the sunlight is AM1.5G. The sphere is far smaller than the wavelength, and a value for a range is a mean over photon energy. The dip is the lowest clear local minimum from 390 to 750 nm, and its place is only rough.", "r²SCAN misplaces the f levels of La, so the transitions from or to them are unreliable.", "The lowest plasmon is taken as the first energy at which ε₁ rises through zero with an ε₂ under 2, or under 5 if that zero is sharp. The strongest peak of energy loss can lie far higher. Over 8 eV ε₁ often grazes zero, so the plasmon can be many eV wide, and another zero could have counted. Its energy hasn't been tested against measurement."], "structure": {"cell": {"a": 5.62, "c": 5.69}, "sites": [["Sr", "1a", 0, 0, 0], ["La", "2e", 0, 0.5, 0.5], ["Y", "1c", 0.5, 0.5, 0], ["Ru", "1d", 0.5, 0.5, 0.5]], "relaxed_in": "r²SCAN", "starting_structure": "a calculated one from the Alexandria database"}, "values": {"unscreened_plasma_energy_of_free_electrons_eV": 2.86, "least_unscreened_plasma_energy_over_polarisations_eV": 2.56, "polarisation_of_plasmon_and_onset": "across c", "lowest_plasmon_eV": 10.05, "interband_onset_eV": null, "reflectance_percent": {"450 nm": 52, "550 nm": 49, "633 nm": 46, "650 nm": 47}, "permittivity_at_633_nm": {"ε1": 0.72, "ε2": 13}, "dip_in_reflectance": {"wavelength_nm": 620, "reflectance_percent": 46}, "interband_ε2": {"0.5 eV": 57, "0.75 eV": 38, "1 eV": 29, "1.25 eV": 23, "1.5 eV": 20, "2 eV": 13, "3 eV": 13, "5 eV": 3.6}, "colour_CIELAB": {"L*": 75, "a*": -2, "b*": -4, "C*": 4}, "sunlight_absorbed_by_an_opaque_piece_percent": 43, "daylight_through_a_10_nm_film_percent": 28, "width_of_hyperbolic_range_eV": 0.0, "absorption_of_a_small_sphere_in_water_um2_per_um3": {"400 to 700 nm": 17, "700 to 1350 nm": 6.9}, "mean_interband_ε2_from_800_to_2500_nm": 32}, "ground_state": {"method": "r²SCAN", "program": "dft", "energy_above_hull_meV_per_atom": 79, "magnetic_order": "none"}, "notes_on_the_results": {"notes": ["The free electrons' plasma energy is 2.86 eV (3.0 across c and 2.6 along c). The plasmon is given for light polarised across c, where the crystal conducts best. That polarisation's ε₁ first rises through zero at 1.90 eV, but with an ε₂ of 13 that is too damped to count as a plasmon. The lowest zero that is sharp, or has little loss, is the plasmon at 10.05 eV. By axis, the lowest plasmons are: none under 8 eV (a zero at 1.90 eV is too damped) across c and 5.80 eV (a zero at 2.53 eV is too damped) along c.", "Up to 8 eV, the mean ε₂ of the transitions between bands has local peaks of 17 at 2.4 eV and 3.5 at 6.4 eV. For light polarised across c, the ε₂ of the transitions between bands is already over 1 at 0.3 eV, the lowest energy that is looked at, so no onset is given. A clear window, in which it stays under 1 just above the plasmon, is looked for only where the plasmon lies under 5 eV.", "At 633 nm, by axis, ε is 1.6 + 13i across c and −1.1 + 13i along c. Depending on the polarisation, it reflects 45% across c and 48% along c, a contrast of 4 points by the unrounded values.", "The absorption of a small sphere of it in water has no strong, clear peak between 0.5 and 5 eV, but rises to 133 μm² per μm³ by 5 eV. The sphere's plasmon needs ε₁ near −3.5 and a small ε₂.", "From 5.80 eV to 6.35 eV, ε₁ is negative for one polarisation and positive for another, and that is the widest of several such stretches. But to count as hyperbolic it has to be larger in size than ε₂ in both, and no such range is 0.05 eV wide. Within that stretch it comes nearest at 6.20 eV, where ε is −1.4 + 2.7i across c and 0.65 + 3.4i along c."]}, "run_times": {"this_property": ["r²SCAN single point with independent-particle optics (5 atoms, 320 k-points, 80-point k-mesh for the optics, 118 bands, k·p interpolation between the k-points): 50 s on 4 vCPUs (AMD EPYC)."]}}